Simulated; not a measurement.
{"formula": "GaCrSnO6", "space_group": "P4_2nm", "property": "orbital make-up of the electronic states", "method": {"name": "r²SCAN+U (U = 1 eV on Cr), with Löwdin's projections of the states", "program": "our DFT code", "known_error": "In our tests on eleven compounds of Cr to Ni, VASP's U, which acts on other orbitals than our DFT code's, gave the d states 1 to 9 points more of the valence edge, in one made the lowest empty state another band's, and moved the d states' centre up by up to 0.4 eV and the anion's p down by up to 0.6 in the five where those were compared, while another choice of orbitals often changes a share by 10 to 60% of itself."}, "notes": ["Our DFT code projects the states on free atoms' orbitals, made orthogonal by Löwdin's method, and our own script averages over energy, so counts and shares are approximate.", "A shell's centre is the mean energy of the middle 80% of its filled states, over all its element's atoms, and its marks are the means around their 10% and 90% points. Its count includes its share of the bonds, so a formally empty shell has one too.", "What a shell has below the lowest energy that is counted, as in the 2s bands of N, O and F, is left out, so its count can be short.", "Energies are from the Fermi level, and states are counted down to −12 eV, or −17 for Ga 4s and Sn 5s. A shell may have gaps between its marks, so its centre is a mean and needn't be a level. Weight in a distant band can pull a mark far out, and the centre too.", "The U lowers the filled states of the shell that it acts on and raises the empty ones, so these figures depend on its size.", "Densities of states are of both spins, and are converged to about 5%, except beside narrow peaks and in dips. Those at the Fermi level are averaged over about 0.1 eV, so beside a steep edge they take in its tail.", "The rest of the states lies in shells that aren't named, such as most elements' outer s, or in no orbital, as between the atoms. Most metals' empty p shells aren't projected on, so their neighbours' counts and shares take in part of that weight.", "These states are calculated without spin–orbit coupling, which would split Sn 5p.", "The remaining notes are on the crystal's structure and ground state.", "r²SCAN+U can choose the wrong magnetic order, or give one to a crystal that really has none."], "caution": "The crystal's structure or ground state is in some doubt; see the notes after the results.", "structure": {"cell": {"a": 4.545, "c": 9.075}, "sites": [["Ga", "2a", 0, 0, 0], ["Cr", "2a", 0, 0, 0.3328], ["Sn", "2a", 0, 0, 0.6663], ["O", "4c", 0.1851, 0.1851, 0.1726], ["O", "4c", 0.1962, 0.1962, 0.4874], ["O", "4c", 0.2119, 0.2119, 0.8376]], "relaxed_in": "r²SCAN+U (U = 1 eV on Cr)", "starting_structure": "a calculated one from the Alexandria database"}, "values": {"filled_shells": {"Ga 4s": {"electrons_per_atom": 0.5, "centre_eV": -6.36, "lower_mark_eV": -7.6, "upper_mark_eV": -3.4}, "Ga 4p": {"electrons_per_atom": 0.7, "centre_eV": -4.33, "lower_mark_eV": -6.1, "upper_mark_eV": -2.0}, "Cr 3d": {"electrons_per_atom": 3.9, "centre_eV": -3.83, "lower_mark_eV": -6.2, "upper_mark_eV": -1.4}, "Sn 5s": {"electrons_per_atom": 0.6, "centre_eV": -6.91, "lower_mark_eV": -7.8, "upper_mark_eV": -3.4}, "Sn 5p": {"electrons_per_atom": 0.8, "centre_eV": -4.47, "lower_mark_eV": -6.2, "upper_mark_eV": -2.0}, "O 2p": {"electrons_per_atom": 4.9, "centre_eV": -3.03, "lower_mark_eV": -6.1, "upper_mark_eV": -1.0}}, "states_at_the_fermi_level_per_eV_per_atom": 0.028, "mean_states_per_eV_per_atom_in_ranges_from_the_fermi_level": {"−1.5 to 0 eV": 0.6, "−0.3 to 0 eV": 0.034, "0 to 0.3 eV": 0.15, "0 to 1.5 eV": 0.15}, "shares_at_the_fermi_level_percent": {"O 2p": 49, "Cr 3d": 44, "Sn 5p": 2, "Ga 4p": 2, "the rest": 3}, "states_at_the_fermi_level_per_eV_per_atom_of_its_element": {"Ga 4s": 0.0, "Ga 4p": 0.004, "Cr 3d": 0.11, "Sn 5s": 0.0, "Sn 5p": 0.005, "O 2p": 0.02}}, "ground_state": {"method": "r²SCAN+U", "program": "our DFT code", "energy_above_hull_meV_per_atom": 123, "magnetic_order": "ferromagnetic", "kind_of_order_is_decided_in_this_method": false}, "notes_on_the_results": {"notes": ["Within 1.5 eV of the Fermi level the density of states, per eV and atom and averaged over about 0.1 eV, is highest (1.21) at −1.15 eV. It stays above half of that from −1.93 to −0.78 eV, which reaches beyond those 1.5 eV. Unaveraged, it is under 0.002, as in a gap or a very light band, from about +0.96 to +1.46 eV.", "The remaining notes are on the crystal's structure and ground state.", "The magnetic order is undecided, since the lowest states are too close to rank with confidence.", "The electrons with a U may settle in several states, and this is the lowest that a search found in this cell.", "The crystal comes out as a metal with its U, which suits insulators: a U favours moments, and an order of charges or orbitals that would open a gap can be missed."]}, "run_times": {"this_property": ["Our DFT code, r²SCAN+U single point with density of states (18 atoms, 256 k-points, 1,800-point k-mesh for the density of states, spin-polarised): 1.8 min on 16 vCPUs (AMD EPYC)."]}}